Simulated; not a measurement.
{"formula": "C10H12N6O2", "space_group": "P2_1/c", "property": "refractive index and optical absorption", "method": {"name": "r²SCAN+rVV10 by independent particles, moved to HSE06's gap, without excitons, local fields, phonons or spin–orbit coupling", "program": "dft", "known_error": "In our tests on three crystals of molecules or rare-gas atoms the refractive index was 6 to 9% too high, partly because their relaxed cells are denser than the measured ones."}, "notes": ["Local fields, which are strong in a molecule or a molecular ion, would lower the index most along its bonds, and can halve the birefringence, though they hardly changed a carbonate's.", "The onsets rest on HSE06's gap, which is too narrow in such crystals, and leave out excitons, which lower a real edge and so take back much of that error, or reverse it. In our two tests, that gap lay 0.3 and 0.4 eV above the measured edge of absorption.", "The remaining notes are on the crystal's structure and ground state.", "In a crystal of molecules, the gap in r²SCAN+rVV10 was typically 35 to 45% narrower than by G₀W₀ in our tests."], "caution": "The crystal's structure or ground state is in some doubt; see the notes after the results.", "structure": {"cell": {"a": 3.45, "b": 15.65, "c": 10.023, "beta": 100.73}, "sites": [["C", "4e", 0.0575, 0.1532, 0.2216], ["C", "4e", 0.3056, 0.2306, 0.3955], ["C", "4e", 0.3903, 0.0733, 0.4273], ["C", "4e", 0.3839, 0.0718, 0.5656], ["C", "4e", 0.5067, 0.0023, 0.3616], ["H", "4e", -0.1427, 0.0484, 0.9342], ["H", "4e", 0.0241, 0.5977, 0.3416], ["H", "4e", 0.0917, 0.111, 0.8586], ["H", "4e", 0.2849, 0.1268, 0.6157], ["H", "4e", 0.5227, 0.0047, 0.2549], ["H", "4e", 0.4657, 0.2486, 0.4949], ["O", "4e", 0.1134, 0.057, 0.9104], ["N", "4e", 0.0261, 0.7328, 0.3114], ["N", "4e", 0.134, 0.2181, 0.7994], ["N", "4e", 0.2654, 0.1481, 0.3516]], "relaxed_in": "r²SCAN+rVV10", "starting_structure": "a measured one from the Crystallography Open Database"}, "values": {"refractive_index_at_long_wavelengths": 1.77, "electronic_permittivity": 3.15, "refractive_index_at_589_nm": 1.82, "refractive_index_at_589_nm_by_polarisation": {"at 8° from a": 1.57, "nearly perpendicular to the ab plane": 1.89, "along b": 1.97}, "birefringence_at_long_wavelengths": 0.354, "birefringence_at_589_nm": 0.396, "abbe_number": 24, "onset_of_direct_absorption_at_1_per_μm_eV": 4.76, "onset_above_band_gap_eV": 0.41, "onset_of_direct_absorption_at_10_per_μm_eV": 4.79, "direct_absorption_at_589_nm_per_μm": 0, "efficiency_of_an_ideal_solar_cell_0.5_μm_thick_by_direct_absorption_percent": 0.0}, "ground_state": {"method": "r²SCAN+rVV10", "program": "dft", "energy_above_hull_meV_per_atom": 233, "magnetic_order": "none"}, "notes_on_the_results": {"notes": ["Every transition is moved up by 0.77 eV, which makes the least direct gap 4.76 eV, as in HSE06. The band gap in HSE06 is 4.36 eV, and without phonons nothing is absorbed between the two.", "The transition across r²SCAN+rVV10's least direct gap, at Γ, is allowed: its Kane energy 2|p|²/m is 1.73 eV, as a mean over polarisations. Another strong transition lies only 0.08 eV higher, and isn't counted.", "Some polarisation reaches 1 per μm at 4.76 eV, and at 5.02 eV all of them do, a spread of 0.26 eV. The first polarisation lies along b and the last at 20° from a, 90° apart.", "Up to 12 eV, the mean ε₂, smoothed by 0.1 eV, has 5 peaks, of which the lowest in energy and the most prominent are 5.7 at 5.0 eV, 3.7 at 5.5 eV, 2.9 at 6.1 eV and 3.4 at 7.5 eV.", "The remaining notes are on the crystal's structure and ground state.", "The crystal's relaxation moved far from the starting structure.", "Its cell's a ends 7% shorter than in the measured structure from which it began. The calculation leaves out thermal and zero-point expansion."]}, "run_times": {"this_property": ["HSE06 single point with band energies (60 atoms, 10 k-points, bands at 7 k-points): 19 s on 16 vCPUs (AMD EPYC).", "r²SCAN+rVV10 single point with independent-particle optics (60 atoms, 32 k-points, 230 bands, k·p interpolation between the k-points): 41 s on 16 vCPUs (AMD EPYC).", "r²SCAN+rVV10 single point with independent-particle optics (60 atoms, 32 k-points, 1 k-point for the optics, 88 empty bands): 25 s on 16 vCPUs (AMD EPYC).", "Together these used 23 vCPU-minutes."]}}